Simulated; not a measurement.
{"series": "Wet etching of Si((CH₂)₃NH₂)(OH)₂–OSiH₃, with 3 further water molecules", "what_changes": "the etchant", "about": "These values are gathered from the members' own records, and the series may have further members that aren't given here. A pair of members is compared in the methods that have both. The methods disagree on it if two put it in opposite orders, each by more than any stated margin, and it's otherwise too close to tell if one is within that margin. Signs are counted likewise. A percentage is null where the mean size is within the margin. Agreement between methods doesn't show that they're right.", "quantities": [{"quantity": "the free-energy barrier at 25 °C, in kJ/mol, as the largest rise from the separate reactants, their complex or an intermediate", "methods_and_checks": ["Each cluster is a free molecule, whose name gives the bond that breaks after a dash, or as atoms 1 and 2 of its SMILES, and one step's rate isn't a film's etch rate. The functionals' values are def2-TZVPD single points by PySCF 2.15.1, in SMD water unless another continuum is named, on B3LYP-D4's structures, which a learned potential proposed, and with B3LYP-D4's vibrations. Any CCSD(T) is Psi4 1.11's DLPNO, with MP2's correction to the basis limit and ωB97M-V's solvation. The separate reactants are the cluster alone, and the etchant with its waters, each at 1 mol/L but for water, which is pure. Every method's barrier is along the path whose top is the lowest found by ωB97M-V, though it may start from a minimum beside that path, and every method's highest free energy is on that same path, which needn't be the lowest by the other methods. These calculations missed their check against measurements. ωB97M-V's barriers are 13 kJ/mol (17%) off on average for molecules in water, and order 49 of 53 clearly different pairs rightly, but its differences are about as far off as the measured ones are large. Against films' etch rates it's 27 kJ/mol (30%) off for Si, Ge and their compounds, and 44 (54%) too low for metals' oxides. It orders only 24 of 35 clear pairs of films rightly, and wrongly makes nitride faster than silica in dilute HF, and Ge slower than Si in H₂O₂.", {"for": ["OH⁻", "H₃O⁺ (hydrolysis)", "water, helped by H₃PO₄"], "about": "Water's own path also runs in such a bath, so a barrier above water's doesn't mean that this etchant slows the step."}, {"for": ["HF with H₃O⁺"], "about": "The etchant's parts start together, and the cost of bringing them together from a dilute bath is left out."}], "members": [{"member": "water", "note": "Associative.", "ωB97M-V": 64.5, "PBE0-D3(BJ)": 68.9, "r²SCAN-D4": 64.1, "LC-ωPBE-D3(BJ)": 70.5, "ωB97M-V in C-PCM": 63.3}, {"member": "OH⁻", "note": "Associative.", "ωB97M-V": 59.1, "PBE0-D3(BJ)": 69.5, "r²SCAN-D4": 63.4, "LC-ωPBE-D3(BJ)": 67.1, "ωB97M-V in C-PCM": 56.6}, {"member": "H₃O⁺ (hydrolysis)", "note": "Associative. Its record lists a doubt.", "ωB97M-V": 89.1, "PBE0-D3(BJ)": 93.2, "r²SCAN-D4": 84.9, "LC-ωPBE-D3(BJ)": 89.7, "ωB97M-V in C-PCM": 101.8}, {"member": "HF", "note": "Associative.", "ωB97M-V": 53.7, "PBE0-D3(BJ)": 58.0, "r²SCAN-D4": 54.5, "LC-ωPBE-D3(BJ)": 58.0, "ωB97M-V in C-PCM": 52.8}, {"member": "F⁻", "note": "Associative.", "ωB97M-V": 70.4, "PBE0-D3(BJ)": 79.7, "r²SCAN-D4": 67.5, "LC-ωPBE-D3(BJ)": 84.8, "ωB97M-V in C-PCM": 68.6}, {"member": "HF₂⁻", "note": "Associative.", "ωB97M-V": 52.8, "PBE0-D3(BJ)": 54.4, "r²SCAN-D4": 53.2, "LC-ωPBE-D3(BJ)": 60.5, "ωB97M-V in C-PCM": 51.9}, {"member": "HF with H₃O⁺", "note": "Associative. Its zero leaves out the coming together of HF and H₃O⁺ from a dilute bath, whose free energy is +21 kJ/mol by ωB97M-V at 1 mol/L, from three waters round each.", "ωB97M-V": 43.9, "PBE0-D3(BJ)": 47.9, "r²SCAN-D4": 44.1, "LC-ωPBE-D3(BJ)": 46.1, "ωB97M-V in C-PCM": 39.1}, {"member": "H₃PO₄", "note": "Associative.", "ωB97M-V": 54.4, "PBE0-D3(BJ)": 57.2, "r²SCAN-D4": 54.1, "LC-ωPBE-D3(BJ)": 47.9, "ωB97M-V in C-PCM": 51.8}, {"member": "water, helped by H₃PO₄", "note": "Associative.", "ωB97M-V": 65.6, "PBE0-D3(BJ)": 71.4, "r²SCAN-D4": 64.0, "LC-ωPBE-D3(BJ)": 64.5, "ωB97M-V in C-PCM": 68.6}], "agreement": {"margin": 4.0, "all methods": {"on_each_member's_sign": {"agree": 9, "disagree": 0}, "on_each_pair's_order": {"agree": 25, "disagree": 1, "too_close_to_tell": 10}}, "PBE0-D3(BJ) against ωB97M-V": {"on_each_member's_sign": {"agree": 9, "disagree": 0}, "on_each_pair's_order": {"agree": 30, "disagree": 0, "too_close_to_tell": 6}, "mean_difference": 5.19, "mean_absolute_difference_as_percent_of_the_mean_size": 8.4, "mean_absolute_difference_in_changes_between_members_as_percent_of_their_mean_size": 21.9}, "r²SCAN-D4 against ωB97M-V": {"on_each_member's_sign": {"agree": 9, "disagree": 0}, "on_each_pair's_order": {"agree": 28, "disagree": 0, "too_close_to_tell": 8}, "mean_difference": -0.411, "mean_absolute_difference_as_percent_of_the_mean_size": 2.7, "mean_absolute_difference_in_changes_between_members_as_percent_of_their_mean_size": 18.6}, "LC-ωPBE-D3(BJ) against ωB97M-V": {"on_each_member's_sign": {"agree": 9, "disagree": 0}, "on_each_pair's_order": {"agree": 28, "disagree": 0, "too_close_to_tell": 8}, "mean_difference": 3.96, "mean_absolute_difference_as_percent_of_the_mean_size": 9.2, "mean_absolute_difference_in_changes_between_members_as_percent_of_their_mean_size": 48.2}, "ωB97M-V in C-PCM against ωB97M-V": {"on_each_member's_sign": {"agree": 9, "disagree": 0}, "on_each_pair's_order": {"agree": 30, "disagree": 0, "too_close_to_tell": 6}, "mean_difference": 0.111, "mean_absolute_difference_as_percent_of_the_mean_size": 5.5, "mean_absolute_difference_in_changes_between_members_as_percent_of_their_mean_size": 34.0}}}, {"quantity": "the path's highest free energy above the separate reactants at 25 °C, in kJ/mol", "methods_and_checks": ["Each cluster is a free molecule, whose name gives the bond that breaks after a dash, or as atoms 1 and 2 of its SMILES, and one step's rate isn't a film's etch rate. The functionals' values are def2-TZVPD single points by PySCF 2.15.1, in SMD water unless another continuum is named, on B3LYP-D4's structures, which a learned potential proposed, and with B3LYP-D4's vibrations. Any CCSD(T) is Psi4 1.11's DLPNO, with MP2's correction to the basis limit and ωB97M-V's solvation. The separate reactants are the cluster alone, and the etchant with its waters, each at 1 mol/L but for water, which is pure. Every method's barrier is along the path whose top is the lowest found by ωB97M-V, though it may start from a minimum beside that path, and every method's highest free energy is on that same path, which needn't be the lowest by the other methods. These calculations missed their check against measurements. ωB97M-V's barriers are 13 kJ/mol (17%) off on average for molecules in water, and order 49 of 53 clearly different pairs rightly, but its differences are about as far off as the measured ones are large. Against films' etch rates it's 27 kJ/mol (30%) off for Si, Ge and their compounds, and 44 (54%) too low for metals' oxides. It orders only 24 of 35 clear pairs of films rightly, and wrongly makes nitride faster than silica in dilute HF, and Ge slower than Si in H₂O₂.", {"for": ["OH⁻", "H₃O⁺ (hydrolysis)", "water, helped by H₃PO₄"], "about": "Water's own path also runs in such a bath, so a barrier above water's doesn't mean that this etchant slows the step."}, {"for": ["HF with H₃O⁺"], "about": "The etchant's parts start together, and the cost of bringing them together from a dilute bath is left out."}], "members": [{"member": "water", "ωB97M-V": 64.5, "PBE0-D3(BJ)": 68.9, "r²SCAN-D4": 64.1, "LC-ωPBE-D3(BJ)": 70.5, "ωB97M-V in C-PCM": 63.3}, {"member": "OH⁻", "ωB97M-V": 53.2, "PBE0-D3(BJ)": 63.7, "r²SCAN-D4": 55.2, "LC-ωPBE-D3(BJ)": 64.8, "ωB97M-V in C-PCM": 49.3}, {"member": "H₃O⁺ (hydrolysis)", "ωB97M-V": 57.8, "PBE0-D3(BJ)": 60.8, "r²SCAN-D4": 54.3, "LC-ωPBE-D3(BJ)": 61.2, "ωB97M-V in C-PCM": 59.6}, {"member": "HF", "ωB97M-V": 27.8, "PBE0-D3(BJ)": 33.0, "r²SCAN-D4": 26.7, "LC-ωPBE-D3(BJ)": 32.3, "ωB97M-V in C-PCM": 30.3}, {"member": "F⁻", "ωB97M-V": 70.4, "PBE0-D3(BJ)": 79.7, "r²SCAN-D4": 67.5, "LC-ωPBE-D3(BJ)": 84.8, "ωB97M-V in C-PCM": 68.6}, {"member": "HF₂⁻", "ωB97M-V": 52.8, "PBE0-D3(BJ)": 54.4, "r²SCAN-D4": 44.1, "LC-ωPBE-D3(BJ)": 60.5, "ωB97M-V in C-PCM": 51.9}, {"member": "HF with H₃O⁺", "ωB97M-V": -1.0, "PBE0-D3(BJ)": 6.5, "r²SCAN-D4": 1.2, "LC-ωPBE-D3(BJ)": 4.3, "ωB97M-V in C-PCM": -8.3}, {"member": "H₃PO₄", "ωB97M-V": 32.1, "PBE0-D3(BJ)": 29.7, "r²SCAN-D4": 24.1, "LC-ωPBE-D3(BJ)": 27.2, "ωB97M-V in C-PCM": 29.1}, {"member": "water, helped by H₃PO₄", "ωB97M-V": 39.3, "PBE0-D3(BJ)": 40.9, "r²SCAN-D4": 34.2, "LC-ωPBE-D3(BJ)": 36.7, "ωB97M-V in C-PCM": 41.9}], "agreement": {"margin": 4.0, "all methods": {"on_each_member's_sign": {"agree": 8, "disagree": 1}, "on_each_pair's_order": {"agree": 30, "disagree": 1, "too_close_to_tell": 5}}, "PBE0-D3(BJ) against ωB97M-V": {"on_each_member's_sign": {"agree": 8, "disagree": 0, "too_close_to_tell": 1}, "on_each_pair's_order": {"agree": 33, "disagree": 0, "too_close_to_tell": 3}, "mean_difference": 4.52, "mean_absolute_difference_as_percent_of_the_mean_size": 11.4, "mean_absolute_difference_in_changes_between_members_as_percent_of_their_mean_size": 19.2}, "r²SCAN-D4 against ωB97M-V": {"on_each_member's_sign": {"agree": 8, "disagree": 0, "too_close_to_tell": 1}, "on_each_pair's_order": {"agree": 32, "disagree": 0, "too_close_to_tell": 4}, "mean_difference": -2.83, "mean_absolute_difference_as_percent_of_the_mean_size": 8.5, "mean_absolute_difference_in_changes_between_members_as_percent_of_their_mean_size": 18.5}, "LC-ωPBE-D3(BJ) against ωB97M-V": {"on_each_member's_sign": {"agree": 8, "disagree": 0, "too_close_to_tell": 1}, "on_each_pair's_order": {"agree": 32, "disagree": 1, "too_close_to_tell": 3}, "mean_difference": 5.04, "mean_absolute_difference_as_percent_of_the_mean_size": 15.1, "mean_absolute_difference_in_changes_between_members_as_percent_of_their_mean_size": 28.2}, "ωB97M-V in C-PCM against ωB97M-V": {"on_each_member's_sign": {"agree": 8, "disagree": 0, "too_close_to_tell": 1}, "on_each_pair's_order": {"agree": 33, "disagree": 0, "too_close_to_tell": 3}, "mean_difference": -1.24, "mean_absolute_difference_as_percent_of_the_mean_size": 6.3, "mean_absolute_difference_in_changes_between_members_as_percent_of_their_mean_size": 15.0}}}, {"quantity": "the free energy of the whole reaction with the neutral reagent, between separate molecules with no explicit water at 25 °C, in kJ/mol", "methods_and_checks": ["Each cluster is a free molecule, whose name gives the bond that breaks after a dash, or as atoms 1 and 2 of its SMILES, and one step's rate isn't a film's etch rate. The functionals' values are def2-TZVPD single points by PySCF 2.15.1, in SMD water unless another continuum is named, on B3LYP-D4's structures, which a learned potential proposed, and with B3LYP-D4's vibrations. Any CCSD(T) is Psi4 1.11's DLPNO, with MP2's correction to the basis limit and ωB97M-V's solvation. The separate reactants are the cluster alone, and the etchant with its waters, each at 1 mol/L but for water, which is pure.", "Against eight measured equilibria, ωB97M-V's net reactions are 28 kJ/mol (109%) too favourable for the four in which HF replaces a borate's OH, and 6 (47%) off on average for the rest.", {"for": ["HF"], "about": "Against the NBS tables (Wagman et al., J. Phys. Chem. Ref. Data 11, Suppl. 2, 1982), ωB97M-V in SMD hydrates a lone HF 14 kJ/mol (43%) too weakly, and a water 4 kJ/mol (16%) too strongly, which by itself makes the side with HF too high."}], "members": [{"member": "water", "ωB97M-V": 8.7, "PBE0-D3(BJ)": 9.8, "r²SCAN-D4": 8.3, "LC-ωPBE-D3(BJ)": 11.6, "CCSD(T)": 10.7, "ωB97M-V in C-PCM": 8.6}, {"member": "HF", "ωB97M-V": -34.3, "PBE0-D3(BJ)": -32.6, "r²SCAN-D4": -37.7, "LC-ωPBE-D3(BJ)": -31.2, "CCSD(T)": -32.1, "ωB97M-V in C-PCM": -32.0}, {"member": "H₃PO₄", "note": "The form of NCCC[Si](O)(O)OP(=O)(O)O that is used has NH₃(C) and O(P) in place of the named form's NH₂(C) and OH(P), since none was found that is clearly lower by ωB97M-V.", "ωB97M-V": -47.0, "PBE0-D3(BJ)": -45.8, "r²SCAN-D4": -44.9, "LC-ωPBE-D3(BJ)": -50.6, "CCSD(T)": -46.0, "ωB97M-V in C-PCM": -33.9}], "agreement": {"margin": 4.0, "all methods": {"on_each_member's_sign": {"agree": 3, "disagree": 0}, "on_each_pair's_order": {"agree": 2, "disagree": 0, "too_close_to_tell": 1}}, "PBE0-D3(BJ) against ωB97M-V": {"on_each_member's_sign": {"agree": 3, "disagree": 0}, "on_each_pair's_order": {"agree": 3, "disagree": 0}, "mean_difference": 1.33, "mean_absolute_difference_as_percent_of_the_mean_size": 4.4, "mean_absolute_difference_in_changes_between_members_as_percent_of_their_mean_size": 1.1}, "r²SCAN-D4 against ωB97M-V": {"on_each_member's_sign": {"agree": 3, "disagree": 0}, "on_each_pair's_order": {"agree": 3, "disagree": 0}, "mean_difference": -0.567, "mean_absolute_difference_as_percent_of_the_mean_size": 6.6, "mean_absolute_difference_in_changes_between_members_as_percent_of_their_mean_size": 9.9}, "LC-ωPBE-D3(BJ) against ωB97M-V": {"on_each_member's_sign": {"agree": 3, "disagree": 0}, "on_each_pair's_order": {"agree": 3, "disagree": 0}, "mean_difference": 0.8, "mean_absolute_difference_as_percent_of_the_mean_size": 10.7, "mean_absolute_difference_in_changes_between_members_as_percent_of_their_mean_size": 12.0}, "CCSD(T) against ωB97M-V": {"on_each_member's_sign": {"agree": 3, "disagree": 0}, "on_each_pair's_order": {"agree": 3, "disagree": 0}, "mean_difference": 1.73, "mean_absolute_difference_as_percent_of_the_mean_size": 5.8, "mean_absolute_difference_in_changes_between_members_as_percent_of_their_mean_size": 2.2}, "ωB97M-V in C-PCM against ωB97M-V": {"on_each_member's_sign": {"agree": 3, "disagree": 0}, "on_each_pair's_order": {"agree": 2, "disagree": 0, "too_close_to_tell": 1}, "mean_difference": 5.1, "mean_absolute_difference_as_percent_of_the_mean_size": 17.2, "mean_absolute_difference_in_changes_between_members_as_percent_of_their_mean_size": 23.7}}}]}